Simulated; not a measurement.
{"formula": "Cs2CoCrS4", "space_group": "Fddd", "property": "refractive index and optical absorption", "method": {"name": "r²SCAN+rVV10 by independent particles, moved to HSE06's gap, without excitons, local fields, phonons or spin–orbit coupling", "program": "dft", "known_error": "We have no test on magnets, and in our tests on 54 other crystals with direct gaps over 1.2 eV, it missed the refractive index measured below the gap by 3% on average."}, "notes": ["HSE06 can open a false gap in a magnetic chalcogenide, pnictide or intermetallic compound of V, Cr, Fe, Co or Ni that is really a metal, or make a real gap far too wide: in one of our tests three times the measured one.", "The onsets share the error of HSE06's gap. In our tests on 44 magnetic insulators of 3d metals, HSE06 missed the measured gap, mostly an edge of absorption, by 0.7 eV on average, and was usually too wide.", "Coordinates of k are in the reciprocal axes of the conventional cell.", "The remaining notes are on the crystal's structure and ground state.", "r²SCAN's large moments can open a gap in a chalcogenide or pnictide of Fe, Co or Ni that is really a metal, as FeSe is, though a real gap may also be over twice as wide.", "r²SCAN+rVV10 can choose the wrong magnetic order, or give one to a crystal that really has none."], "caution": "Some of these results are doubtful; see the notes after them.", "structure": {"origin_choice": 2, "cell": {"a": 5.398, "b": 13.775, "c": 24.347}, "sites": [["Cs", "16g", 0.125, 0.125, 0.4479], ["Co", "8a", 0.125, 0.125, 0.125], ["Cr", "8b", 0.125, 0.125, 0.625], ["S", "32h", 0.1171, 0.287, 0.9263]], "relaxed_in": "r²SCAN+rVV10", "starting_structure": "a calculated one from the Alexandria database"}, "values": {"refractive_index_at_long_wavelengths": 2.5, "electronic_permittivity": 6.41, "refractive_index_at_589_nm": 2.31, "refractive_index_at_589_nm_by_polarisation": {"along a": 2.63, "along b": 2.1, "along c": 2.2}, "birefringence_at_long_wavelengths": 0.875, "birefringence_at_589_nm": 0.532, "abbe_number": null, "onset_of_direct_absorption_at_1_per_μm_eV": 1.17, "onset_above_band_gap_eV": 0.04, "onset_of_direct_absorption_at_10_per_μm_eV": 1.2, "direct_absorption_at_589_nm_per_μm": 4.7, "efficiency_of_an_ideal_solar_cell_0.5_μm_thick_by_direct_absorption_percent": 31.8}, "ground_state": {"method": "r²SCAN+rVV10", "program": "dft", "energy_above_hull_meV_per_atom": 0, "magnetic_order": "ferrimagnetic", "kind_of_order_is_decided_in_this_method": false}, "notes_on_the_results": {"notes": ["Every transition is moved up by 0.86 eV, which makes the least direct gap 1.17 eV, as in HSE06. The band gap in HSE06 is 1.13 eV, and without phonons nothing is absorbed between the two. The spectrum's run in the DFT code moved the transitions up by 1.05 eV, and our own script moved them from there to HSE06's direct gap, keeping their dipoles and finding the change in ε₁ by the Kramers–Kronig relation.", "The transition across r²SCAN+rVV10's least direct gap, at a point near k = (0.49, 0.04, 0.08), is weak: its Kane energy 2|p|²/m is 0.08 eV, as a mean over polarisations (0.24 along a, 0.00 along b and 0.00 along c). The first transition at that point whose mean Kane energy is 1 eV or more lies 1.72 eV higher. But absorption is strong just above that gap, so the transition across the least direct gap doesn't describe the edge.", "The polarisations' onsets lie close together: their spread, from where one reaches 1 per μm to where all do, is 0.01 eV.", "Up to 8 eV, the mean ε₂, smoothed by 0.1 eV, has 7 peaks, of which the lowest in energy and the most prominent are 4.6 at 1.3 eV, 4.4 at 2.5 eV, 4.9 at 4.0 eV and 4.1 at 5.8 eV.", "Light of 589 nm lies above the direct gap, so the index there is the real part of a complex one, which we haven't tested and which can change fast with the wavelength. The mean index rises by 0.2065 from 656 to 486 nm, for an Abbe number of 6.4, which doesn't count, since the crystal absorbs at or near those wavelengths.", "The mean indices, the absorption, its onsets and the efficiency are from n and k averaged over the three principal polarisations, whose permittivities are the eigenvalues of the complex tensor. The electronic permittivity is the mean of those eigenvalues in the static limit, and so needn't be the mean index squared. At 589 nm the three polarisations have indices of 2.10, 2.20 and 2.63, and coefficients 4πk/λ of 2.9, 1.7 and 9.5 per μm. Where the polarisations differ much, a real film or powder can be far from their mean, depending on its grains' size and orientation.", "Sunlight (AM1.5G) offers 43.5 mA/cm² above the band gap of 1.13 eV, of which a film 500 nm thick on a mirror, with no reflection at its front, absorbs 41.4. With only the radiative loss of a perfect absorber with that gap, a film's efficiency would be 31.8%. That is as uncertain as the absorption near the edge.", "The shift exceeds the gap that it corrects, so the strength of the absorption near the edge is uncertain. Where that absorption is strong, the index is uncertain too, even at long wavelengths. In a magnet one shift for all transitions is crude, and those within an ion's own shell, which colour many such crystals, are missing.", "The remaining notes are on the crystal's structure and ground state.", "The magnetic order is undecided, since the lowest states are too close to rank with confidence."]}, "run_times": {"this_property": ["HSE06 single point with band energies (16 atoms, 24 k-points, bands at 2 k-points, spin-polarised): 1.7 min on 16 vCPUs (Intel Xeon).", "PBEsol+U single point (16 atoms, 9 k-points, spin-polarised): 32 s on 4 vCPUs (Intel Xeon).", "PBEsol+U single point, 2 runs (16 atoms, 9 k-points, spin-polarised): 16 to 28 s each on 16 vCPUs (Intel Xeon).", "PBEsol+U search for the lowest filling of the orbitals (16 atoms, 9 k-points, spin-polarised, light settings): 5.3 min on 4 vCPUs (Intel Xeon).", "PBEsol+U single point (16 atoms, 9 k-points, spin-polarised): 35 s on 16 vCPUs (Intel Xeon).", "HSE06 single point with band energies (16 atoms, 24 k-points, bands at 2 k-points, spin-polarised): 11 min on 32 vCPUs (Intel Xeon).", "r²SCAN+rVV10 single point with independent-particle optics (16 atoms, 120 k-points, 175 bands, k·p interpolation between the k-points, spin-polarised): 95 s on 16 vCPUs (Intel Xeon).", "r²SCAN+rVV10 single point with independent-particle optics (16 atoms, 120 k-points, 1 k-point for the optics, 41 empty bands, spin-polarised): 81 s on 16 vCPUs (Intel Xeon).", "Together these used 7.9 vCPU-hours.", "Of these, the runs added for an absorption spectrum (methods run: r²SCAN+rVV10) used 47 vCPU-minutes.", "A calculation may also rest on runs that weren't added for it."]}}